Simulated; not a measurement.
{"film": "amorphous InGaZnO₄ (cooled at 3 K/ps)", "defect": "one added H", "series": "Added H atoms in amorphous InGaZnO₄ (cooled at 3 K/ps), from site to site", "method": "Plane-wave PAW DFT in our DFT code, at the one k-point (¼, ¼, ¼) and at the film's own fixed lattice. r²SCAN found the structures, with the middle of a smooth cutoff at 330 eV in the searches and then at 540 eV. HSE06, DD-PBE0 and HISS are single points at those structures, at 510 eV. DD-PBE0 has 1/ε∞ = 0.275 of exact exchange, by the film's calculated ε∞, and HISS is a double range-separated hybrid. An even number of electrons was relaxed without spin, and then tested for a lower magnetic state in r²SCAN, but in the hybrids only at saddles with a narrow gap. \"HSE06, relaxed\" is no single point, but has each structure converged again in HSE06. At each charge DFT relaxed starting structures about the site, and for a full shell that stayed there a learned potential proposed more. The lowest form at the site was taken, which needn't be the lowest in the cell. Where hops were searched, it then settled, step by step, into any lower minimum that it reaches with its electrons kept, either over less than 0.2 eV or, if that minimum is no hop away, by a way no higher than its lowest hop. Values are for the settled form unless they say otherwise. H was searched throughout one sphere, of radius 3.5 Å about an O, so its forms lie at different places. At +1 it's a hydroxyl. At −1 it was searched as H⁻ on metal, and separately as a hydroxyl beside two electrons that metals trap within 4.2 Å of the H, and a level takes the lower of those in each method unless it says otherwise. That second search mostly began by drawing two metals together as the O between them made way. It had no learned potential, hops or settling, so how fast its form arises is unknown, and charge 0 wasn't started from it. A formation energy has the Fermi level at the conduction edge, counts O from ½O₂ and H from ½H₂ at rest, and has Kumagai and Oba's correction for a charge's images. A level (q/q′) is the Fermi level at which those charges tie. Levels are counted from the same method's conduction edge in the perfect cell, with its atoms at rest, so a negative one is in the gap and a positive one in the band. That edge is at Γ, from a 2×2×2 mesh. Electrons that spread over more than a quarter of the atoms are the band's, and give no value. Atoms' shares and charges, lengths and harmonic wavenumbers are r²SCAN's. A free energy adds the ideal gas and three modes for each atom that comes or goes, and no other change in the film's vibrations or edges. To see whether the glass itself had relaxed, each full shell's form was undone, with any missing O put back in the best of up to 25 holes. A form one hop away wasn't, and may include such a gain. It's the end of one of the lowest few hops, and others may end lower. In, Ga and Zn count as bonded to O within 2.65, 2.35 and 2.5 Å, and to H within 2.45, 2.2 and 2.25. A bond to O is broken or made if it passes that by 0.15 Å on both sides. Coordinates are in Å from the O, the vacant site, the H or the middle of two H.", "film's_making": "The film is modelled by 8 cubic, periodic and stoichiometric cells of 168 atoms, with no surface and no hydrogen of their own. A learned potential cooled each from a melt, at 3 K/ps from 1,900 to 700 K, at no pressure. r²SCAN relaxed the cells to zero pressure, though a cube keeps a shear stress of about 1 GPa, and aged them: it put a vacancy (neutral, and +2) or a proton at each O, or a hydride beside each metal atom, relaxed, undid that and relaxed again, and kept any form that was over 0.04 eV lower with no O–O or metal–metal bond. A wider search can still find lower ones. A sputtered or ALD film isn't made so, and its structure may differ.", "known_errors": "At 34 sites r²SCAN's search was repeated with twice the effort and another seed. Of their 60 forms, 49 kept their energy within 0.05 eV. Seven came out lower, by up to 0.4 eV (about 30% of r²SCAN's gap), and four higher, by up to 0.75. Forms in five compositions were relaxed again in cells eight times as large, in r²SCAN at the lower cutoff and with no new search. Some bare vacancies then gave their electrons to the band, and fell by 0.4 to 1.5 eV (30% of r²SCAN's gap or more), so the small cell can hold forms that a film wouldn't. They were all three neutral ones whose filled level lay within 0.3 eV of the conduction edge, three of 13 from there to 0.7, and seven of nine at +1 within 0.6, but none of 13 deeper forms. With electrons kept at the defect, 39 levels moved by 0.05 eV (root mean square; 4% of that gap), and 81 formation energies by 0.06, but 20 others, in which more than five atoms move over 0.5 Å, by 0.18 (15%). At the same structures, 16 r²SCAN levels differed in VASP by 0.04 eV, and 40 formation energies by 0.07 (root mean squares; 3 and 5% of the gap). From each method's conduction edge, 29 levels lay on average 0.57 eV higher in r²SCAN than in the RPA with G₀W₀'s edge, and 0.40 higher in HSE06 (19 and 14% of G₀W₀'s gap). DD-PBE0's and HISS's differed from the RPA's by 2 and 5% of it (root mean squares), though their gaps are 17% wider. Those tests were made before the hydroxyl was searched at −1. With about twice the starts its energy stayed within 0.05 eV at 17 of 24 sites, fell at six, by up to 0.3 eV (about 25% of r²SCAN's gap), and rose at one, by 0.4. A site then also starts from the whole cell's other minima, which lowered about one in eight, by a median of 0.3 eV and up to 1.2. Others may be missed by as much. In cells eight times as large, 20 forms with two electrons trapped beside one H were relaxed again too. Five of the nine whose filled level lay over r²SCAN's conduction edge or within 0.3 eV of it gave them to the band, but none of 11 deeper ones. With their electrons kept, their levels moved by 0.05 eV (root mean square; 3% of r²SCAN's gap). With the hydroxyl, 13 r²SCAN levels differed in VASP by 0.02 eV (2% of the gap), and 11 lay on average 0.57 eV over the RPA's, HSE06's 0.36 over, DD-PBE0's 0.04 under and HISS's 0.06 over (19, 12, 1 and 2% of G₀W₀'s gap). The correction for images puts its whole charge at the H, which by a model of two point charges lowers its level by about 0.02 eV.", "lab_check": "We found no measured thermodynamic level or formation energy of this defect in an amorphous film, so those and their trends with composition are unchecked. r²SCAN and HSE06 make H a shallow donor in crystalline ZnO, In₂O₃ and β-Ga₂O₃, as H or muonium is observed to be, while DD-PBE0 and HISS put its (+1/−1) level 0.3 eV under β-Ga₂O₃'s conduction edge. In dense amorphous InGaZnO₄ each method makes the lowest H⁺ stabler than the lowest H⁻ up to the conduction edge, in all eight cells, and in HSE06 no neutral atom was stable at any of 58 sites, as measured carriers and muons imply. A hydroxyl beside two trapped electrons, which was searched after that check, is stabler than the cell's lowest H⁺ at the edge in one of them in DD-PBE0 and HISS, and in none in r²SCAN or HSE06. With no bar set, H⁻'s filled level there (at the 50 or so sites where it stood out from the valence band) was on average 27% shallower in HSE06 than a measured state that grows with H but may be OH's, and 3 to 6% deeper in HISS and DD-PBE0. Five of hydrogen's harmonic wavenumbers in crystalline ZnO and In₂O₃ were 5.3% from measured ones in r²SCAN (root mean square, with the stretches' anharmonicity taken out), which just misses our bar of 5%. HSE06's gap of amorphous InGaZnO₄ is 21% under measured ones, and DD-PBE0's and HISS's are 8 to 9% over.", "cell": {"atoms": "In24 Ga24 Zn24 O96", "side_Å": 12.76, "film's_density_g/cm³": 5.88}, "site": "cell 4, site 151, an O that was chosen at random, apart from its cell's others", "cell's_gap_eV": {"r²SCAN": 1.55, "HSE06": 2.65, "DD-PBE0": 3.59, "HISS": 3.59, "HSE06, relaxed": 2.69}, "calculated_static_permittivity_in_the_correction": 12.8, "charges": [{"charge": "+1", "starting_structures": "52, of which 12 went to another place or bonding", "hydrogen_is": "a hydroxyl", "hydrogen": [{"nearest_O_Å": 1.021, "next_O_Å": 1.49, "between_those_O_Å": 2.49, "nearest_O's_metals": "In at 2.19 Å (6 O), In at 2.21 Å (6 O), In at 2.26 Å (6 O)", "Bader_charge_e": 0.63}], "from_the_chosen_site_Å": 4.22, "film's_change": {"furthest_move": "Zn by 0.82 Å", "move_over_0.5_Å": "1 Zn", "bonds_made": "1 In–O and 1 Zn–O"}, "atoms_within_3.5_Å_xyz": "H 0.00 0.00 0.00; O -0.64 0.75 0.28; O 0.55 -1.29 -0.51; Ga 0.12 -2.26 0.96; Ga -0.54 -1.56 -1.96; In -0.48 2.10 -1.47; In -2.68 0.02 0.00; In -0.39 0.86 2.52; O -0.05 0.03 -2.75; O -0.26 -1.33 2.48; Zn 1.87 0.19 -2.20; O 1.54 1.99 -1.67; O 1.54 1.43 2.35; O -2.37 -1.43 -1.75; O -2.47 0.25 2.21; O -2.49 1.73 -1.48", "H's_wavenumbers_cm⁻¹": [2609, 1269, 1092], "formation_energy_eV": {"r²SCAN": -1.1, "HSE06": -0.91, "DD-PBE0": -0.53, "HISS": -0.57, "HSE06, relaxed": -0.89}, "of_which_the_images'_correction_in_r²SCAN_eV": 0.1}, {"charge": "0", "searched_without": "any start from the hydroxyl beside trapped electrons, which with one electron may be a form too, and the lowest", "starting_structures": "2, of which 1 gave electrons to the conduction band", "hydrogen_is": "H on metal", "hydrogen": [{"nearest_O_Å": 2.452, "its_metals": "Zn at 1.81 Å (4 O), Zn at 1.88 Å (4 O)", "Bader_charge_e": -0.18}], "from_the_chosen_site_Å": 2.39, "film's_change": {"furthest_move": "Zn by 0.20 Å"}, "formation_energy_eV": {"r²SCAN": 1.95, "HSE06": 2.29, "DD-PBE0": 2.32, "HISS": 2.41}}, {"charge": "−1", "searched_as": "H⁻ on metal", "starting_structures": "45, of which 5 went to another place or bonding and 9 gave electrons to the conduction band", "hydrogen_is": "H on metal", "hydrogen": [{"nearest_O_Å": 2.525, "its_metals": "Zn at 1.76 Å (4 O), In at 1.98 Å (6 O), Zn at 2.12 Å (4 O)", "Bader_charge_e": -0.46}], "from_the_chosen_site_Å": 2.5, "film's_change": {"furthest_move": "O by 0.57 Å", "move_over_0.5_Å": "2 O and 1 In", "bonds_broken": "1 In–O and 1 Zn–O", "bonds_made": "1 In–O and 2 Zn–O"}, "atoms_within_3.5_Å_xyz": "H 0.00 0.00 0.00; Zn -0.34 1.24 1.20; In -1.06 -1.60 0.47; Zn 1.94 -0.30 0.81; O 1.12 -2.08 0.88; O -0.67 -0.42 2.43; O -1.87 -0.82 -1.58; O -0.51 2.56 -0.32; O 1.73 1.58 1.45; O 0.85 0.89 -2.57; Ga 0.65 2.47 -1.72; O 3.13 -0.28 -0.69; O -3.18 1.00 0.41; Ga -2.98 0.73 -1.45; In -0.52 -0.68 -3.31", "H's_wavenumbers_cm⁻¹": [1223, 1078, 756], "highest_filled_Kohn–Sham_level_with_over_8%_on_H,_where_near_or_over_the_valence_edge_eV": {"r²SCAN": -1.1, "HSE06": -2.03, "DD-PBE0": -2.94, "HISS": -2.82, "HSE06, relaxed": -2.1}, "formation_energy_eV": {"r²SCAN": 1.05, "HSE06": 0.88, "DD-PBE0": 0.46, "HISS": 0.43, "HSE06, relaxed": 0.85}, "of_which_the_images'_correction_in_r²SCAN_eV": 0.1, "to_add_for_a_free_energy_eV": {"for its H, against 0.05 bar of H₂": {"100 °C": 0.31}}}, {"charge": "−1", "searched_as": "a hydroxyl beside two trapped electrons", "starting_structures": "93, of which 1 went to another place or bonding, 40 gave electrons to the conduction band and 9 trapped their charge elsewhere in the film", "hydrogen_is": "a hydroxyl", "hydrogen": [{"nearest_O_Å": 0.984, "next_O_Å": 1.74, "between_those_O_Å": 2.7, "nearest_O's_metals": "Zn at 1.99 Å (5 O), Zn at 2.00 Å (4 O), In at 2.24 Å (7 O)", "Bader_charge_e": 0.61}], "trapped_electrons": {"of_the_highest_filled_level": "Ga with 3 O has 21% (and gains 0.77 e), Zn with 3 O has 18% (and gains 0.42 e)", "closest_of_those_metals": "Ga–Zn at 2.39 Å, against 3.17 in the perfect film"}, "from_the_chosen_site_Å": 2.52, "film's_change": {"furthest_move": "O by 2.62 Å", "move_over_0.5_Å": "3 O, 3 Zn and 1 Ga", "bonds_broken": "1 In–O, 2 Ga–O and 2 Zn–O", "bonds_made": "2 In–O and 3 Zn–O"}, "atoms_within_3.5_Å_xyz": "H 0.00 0.00 0.00; O -0.14 -0.19 0.96; O 0.39 0.70 -1.54; Ga 0.27 2.31 -0.70; Zn 1.60 -0.60 1.83; O -2.23 -1.11 -0.61; Zn -1.35 0.99 2.01; O -0.93 2.43 0.67; In -0.92 -0.97 -2.35; O 2.77 -0.51 0.33; In -1.38 -1.97 1.51; O 0.56 -2.41 -1.59; Zn 2.26 -2.11 -0.59; O 0.77 -2.42 1.97; Zn 3.08 1.02 -0.84; Ga -3.31 0.46 -0.54; O 2.11 2.65 -0.22", "H's_wavenumbers_cm⁻¹": [3292, 1027, 966], "trapped_electrons'_Kohn–Sham_level_eV": {"r²SCAN": -0.7, "HSE06": -1.39, "DD-PBE0": -2.25, "HISS": -2.01, "HSE06, relaxed": -1.42}, "formation_energy_eV": {"r²SCAN": 1.22, "HSE06": 1.07, "DD-PBE0": 0.68, "HISS": 0.75, "HSE06, relaxed": 1.03}, "of_which_the_images'_correction_in_r²SCAN_eV": 0.09, "relaxed_at_+1,_in_r²SCAN_at_the_lower_cutoff": {"over_the_form_given_at_+1_eV": 1.86, "film's_furthest_atom_from_its_first_place_Å": 2.55}}], "level_(+1/−1)_from_the_conduction_edge_eV": {"r²SCAN": 1.07, "HSE06": 0.9, "DD-PBE0": 0.49, "HISS": 0.5, "HSE06, relaxed": 0.87}, "that_level_with_each_form_at_−1_eV": {"searched as H⁻ on metal": {"r²SCAN": 1.07, "HSE06": 0.9, "DD-PBE0": 0.49, "HISS": 0.5, "HSE06, relaxed": 0.87}, "searched as a hydroxyl beside two trapped electrons": {"r²SCAN": 1.16, "HSE06": 0.99, "DD-PBE0": 0.6, "HISS": 0.66, "HSE06, relaxed": 0.96}}, "stable_charge_at_the_conduction_edge,_before_any_hop": {"r²SCAN": "+1", "HSE06": "+1", "DD-PBE0": "+1", "HISS": "+1", "HSE06, relaxed": "+1"}, "those_methods_agree_on_it": true, "notes": ["At charge +1, it settled outside the places or the bonding that were searched, and the values are for where it went.", "At charge 0, in relaxed HSE06, the electrons lie in the conduction band, so there is no value.", "At charge 0, the program warns of gap_may_close in relaxed HSE06.", "At charge 0, relaxing in HSE06 led to another structure, with a move of 1.6 Å, so that has no value.", "In the first form at −1, the film doesn't go back once the defect is undone, but in r²SCAN stays 0.06 eV over where it began.", "In the second form at −1, the film doesn't go back once the defect is undone, but in r²SCAN stays 1.95 eV over where it began."], "note_on_the_runs": "A run of rough relaxations has up to four, with the time of all and the steps of the longest.", "run_times": ["rough r²SCAN relaxations of a search, in our DFT code, 33 runs (168 to 169 atoms): 46 to 573 s each on 8 vCPUs (AMD EPYC, Intel Xeon).", "relaxations with a learned potential, and not DFT, 2 runs (169 atoms): 6 to 9 s each on one shared H100.", "r²SCAN relaxation and single point, in our DFT code, 7 runs (168 to 169 atoms): 187 to 441 s each on 8 vCPUs (AMD EPYC, Intel Xeon).", "single points in HSE06, DD-PBE0, HISS, with the search for lower states, in our DFT code, 2 runs (169 atoms): 43 to 45 s each on one H100.", "HSE06 relaxation and single point, in our DFT code, 4 runs (168 to 169 atoms): 19 to 53 s each on one H200.", "r²SCAN force constants by finite differences, in our DFT code, 3 runs (169 atoms): 177 to 484 s each on 8 vCPUs (AMD EPYC).", "single points in HSE06, DD-PBE0, HISS, with the search for lower states, in our DFT code, 3 runs (168 to 169 atoms): 43 to 81 s each on one H200.", "the molecule H₂ in each method, in our DFT code (2 atoms): 149 s on 8 vCPUs (AMD EPYC).", "rough r²SCAN relaxations of a search, in our DFT code, 26 runs (168 to 169 atoms): 141 to 1,365 s each on 4 vCPUs (AMD EPYC, Intel Xeon).", "HSE06 relaxation and single point, in our DFT code (169 atoms): 26 s on one H100.", "single points in r²SCAN, HSE06, DD-PBE0, HISS, with the search for lower states, in our DFT code (168 atoms): 173 s on one H200.", "single points in HSE06, with the search for lower states, in our DFT code (168 atoms): 38 s on one H200."]}